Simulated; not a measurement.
{"material": "amorphous W₆₈Fe₁₆Mo₁₆", "nominal_atomic_percent": {"Fe": 16.0, "Mo": 16.0, "W": 68.0}, "how_its_cells_were_made": "The learned potential PET-OMat-S 1.0 cooled 6 melts of about 100 atoms (starting temperature 2800 to 2900 K) at 22 to 65 K/ps, with its pressure corrected to DFT's, to 45% of their starting temperature, and then to 300 K in a few ps. VASP, in r²SCAN at one k-point, with collinear spin from a ferromagnetic start, then relaxed each glass's atoms and volume at 0 K. So fast a quench leaves more disorder than a real glass has, and the composition may really crystallise or unmix.", "cell": "Number 3 of 6. One cell's values scatter about the glass's.", "atoms_in_the_cell": {"Fe": 16, "Mo": 16, "W": 68}, "structure": {"method": "A learned potential's quench, relaxed in r²SCAN by VASP.", "cubic_cell_side_angstrom": 11.594, "positions_angstrom": {"Fe": [[7.71, 5.32, 10.45], [10.07, 6.86, 0.42], [11.52, 3.78, 6.67], [2.27, 3.29, 0.07], [4.95, 8.3, 4.01], [10.87, 0.97, 3.68], [2.19, 8.64, 7.02], [7.64, 3.49, 8.46], [10.15, 2.05, 5.77], [5.68, 1.94, 8.89], [2.98, 9.54, 4.89], [1.94, 4.79, 2.42], [9.37, 9.55, 8.63], [6.67, 6.79, 2.85], [3.47, 7.53, 10.93], [0.41, 10.07, 7.91]], "Mo": [[9.89, 2.29, 8.55], [6.99, 2.51, 1.67], [5.44, 9.57, 0.04], [6.83, 5.96, 8.13], [3.6, 5.3, 0.56], [2.78, 3.96, 7.23], [1.45, 5.18, 4.8], [2.92, 2.03, 9.42], [8.72, 4.98, 1.65], [4.2, 11.55, 10.42], [6.38, 4.34, 3.72], [7.39, 7.47, 0.46], [7.59, 10.17, 6.82], [5.21, 8.68, 6.68], [5.47, 0.48, 2.04], [11.0, 7.83, 7.91]], "W": [[10.03, 10.16, 3.41], [9.01, 9.72, 0.3], [11.46, 6.17, 10.02], [8.87, 7.43, 9.77], [2.65, 0.67, 0.93], [11.48, 8.75, 1.79], [8.64, 5.88, 4.2], [9.78, 5.2, 8.17], [6.72, 0.19, 11.27], [5.15, 4.29, 9.55], [0.67, 11.07, 5.5], [1.31, 6.86, 0.56], [10.85, 3.9, 3.92], [6.92, 9.82, 2.37], [4.14, 1.68, 6.76], [4.24, 5.73, 3.21], [0.92, 1.29, 7.81], [0.51, 3.7, 9.15], [0.09, 4.47, 0.88], [9.79, 4.07, 10.73], [0.66, 8.24, 4.84], [6.85, 9.26, 9.31], [7.3, 2.91, 10.74], [6.11, 4.97, 0.94], [4.74, 2.39, 11.44], [4.09, 2.96, 2.25], [5.49, 3.93, 6.75], [3.97, 10.06, 2.5], [11.2, 8.98, 10.63], [2.57, 5.26, 9.79], [7.23, 1.52, 6.64], [3.97, 9.26, 9.19], [3.55, 3.59, 4.64], [8.1, 11.48, 4.63], [1.31, 2.09, 5.29], [11.26, 6.35, 2.89], [9.98, 9.15, 5.81], [5.37, 10.94, 5.07], [4.74, 7.62, 1.47], [4.07, 6.73, 8.1], [11.33, 11.38, 0.9], [3.24, 0.7, 4.0], [0.32, 1.86, 10.99], [5.8, 1.92, 4.41], [1.31, 2.28, 2.51], [8.54, 0.42, 2.12], [5.44, 11.25, 7.99], [8.98, 7.89, 2.52], [2.38, 7.7, 2.94], [8.02, 0.27, 8.98], [1.36, 10.63, 2.99], [10.13, 2.53, 1.67], [1.71, 8.01, 9.43], [8.52, 2.71, 3.98], [6.02, 6.27, 5.51], [9.19, 1.21, 11.26], [10.63, 6.14, 5.76], [2.94, 11.02, 7.05], [8.3, 4.28, 6.19], [7.39, 8.6, 4.65], [1.2, 6.0, 7.41], [9.93, 11.57, 6.92], [1.67, 11.14, 9.99], [5.62, 6.88, 10.3], [2.29, 9.45, 0.43], [3.29, 6.83, 5.56], [10.66, 11.42, 9.57], [8.34, 7.44, 6.9]]}}, "density": {"method": "The volume that VASP's r²SCAN gave after the learned potential's quench.", "known_error": "Against 31 measured amorphous metals it was 3% high on average, and its root-mean-square error in a change was 9%.", "g_per_cm3": 15.9}}